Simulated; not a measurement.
{"conductor": "TaSi2 (C40)", "space_group": "P6_222 (180)", "shape": "a free-standing wire along [10-10]", "atoms_in_the_bare_cut's_repeat": "Ta3Si6", "nominal_diameter_nm_at_r²SCAN's_lattice": 0.45, "series": ["The wires of TaSi2 (C40) along [10-10]"], "about": "The ballistic conductance counts the channels that are open along the current, with the atoms at rest. It's the most that this perfect periodic structure could pass, with ideal contacts, and isn't a resistivity: a real line conducts far less once it's longer than a mean free path, and roughness can scatter its surface's states most.", "method": "Plane-wave PAW DFT in VASP, in r²SCAN, PBEsol, RPBE and PBEsol+SOC, at 450 eV, with the datasets Si and Ta_pv, about 11 Å of vacuum and no dipole correction. The structure is r²SCAN's, and in PBEsol and RPBE it's scaled evenly to that method's own bulk volume, without being relaxed again. PBEsol+SOC adds spin–orbit coupling to PBEsol's converged potential, without further self-consistency. The self-consistent run, which gives the work function, has a Gaussian smearing of 0.06 eV, and k-points that span 60 Å or more. In its fixed potential we took the bands and their slopes at 38 k-points in r²SCAN, on a mesh that is 6 times as fine near the Fermi level. Our own script then continued each level linearly across its cell of that mesh, found the chemical potential at 300 K, and averaged the number of open channels over the electrons' energies. The bulk's values are calculated likewise, along the same direction. The nominal diameter and cross-section are those of a cylinder that holds the conductor's atoms at the bulk's mean volume for an atom. The excess energy is at 0 K, over as much of the bulk crystal as its atoms make. 1 fΩ m² is 10⁻¹⁵ Ω m², and one quantum is 77.5 µS.", "structure_found_by": "Of the round cuts of about this diameter through the crystal, we took the one that breaks the fewest bonds for its girth and keeps near the formula, by a count of bonds and not by DFT. It keeps r²SCAN's bulk lattice along its axis, in the shortest repeat. PBEsol relaxed all its atoms, both as cut and from a shaken start with no symmetry. The shaken one ended no lower, to within 5 meV, so r²SCAN then relaxed the other. Longer repeats and other packings weren't searched, so it needn't be the lowest form, and a real wire might reconstruct or break up. r²SCAN's relaxation has 0.1 eV of smearing, and k-points that span 80 Å or more. With those it also tried a start with parallel moments and one with mixed signs. No moment of 0.1 μB stayed that lowers the cell by 3 meV, so the final runs start with no spin. r²SCAN was also searched again with its final run's settings, from parallel and mixed moments, and the lowest settled state is taken if it's over 3 meV lower, in that method alone and with no further relaxation.", "tests": "Our sums gave free electrons' exact conductance within 1% in one, two and three dimensions, but they can miscount at a node or a small gap, usually upwards, unless the mesh there is very fine. Several metals' bulk conductances are within about 1% of those that a second code, our DFT code, gave by another method, and CoSi's and CuAl2's within 3%. A finer mesh moved most tested bulks' by at most about 1%. In six wires, of Cu, Ru, Mo, NiAl, CoSi and NbAs, a cutoff of 600 eV, 5 Å more vacuum or denser k-points in the self-consistent run moved r²SCAN's conductance by at most 1.3%, its excess energy by 0.2% and its work function by 0.09 eV (2%). Two other settings matter more. ", "lab_check": "The conductance hasn't been checked against measurements. The work functions missed our check, on 24 clean faces of ten elements, in films of 1.5 nm or more, against Derry, Kern and Worth's recommended values (as arXiv:1902.07811 quotes them). On average r²SCAN's were 0.28 eV (5.9%) off, PBEsol's 0.20 eV (4.2%) and RPBE's 0.41 eV (8.7%), mostly too low, where our mark was 5%. Their changes between faces were 38 to 43% off, against a mark of 35%, though about 89% had the right sign.", "doubts": ["Some of these results are doubtful; see the notes after them."], "results": {"r²SCAN": {"ballistic_conductance_along": {"[10-10]": {"in_quanta_of_2e2_over_h": 1.98, "per_area_of_the_cross_section_per_fOhm_m2": 0.979, "the_bulk's_per_fOhm_m2": 0.355, "over_the_bulk's": 2.75, "quanta_with_the_chemical_potential_shifted_by_eV": {"-0.2": 1.98, "-0.1": 2.0, "+0.1": 1.56, "+0.2": 1.21}, "conductivity_over_the_bulk's_if_all_states_had_one_lifetime": 3.29}}, "density_of_states_at_the_chemical_potential_per_eV_and_atom_of_the_conductor": 0.481, "the_bulk's_density_of_states": 0.301, "work_function_eV": 4.51, "excess_energy_eV_per_atom": 1.761, "excess_energy_per_nominal_surface_J_m2": 2.18}, "PBEsol": {"lengths_scaled_by": 0.9975, "ballistic_conductance_along": {"[10-10]": {"in_quanta_of_2e2_over_h": 2.05, "per_area_of_the_cross_section_per_fOhm_m2": 1.02, "the_bulk's_per_fOhm_m2": 0.359, "over_the_bulk's": 2.84, "quanta_with_the_chemical_potential_shifted_by_eV": {"-0.2": 2.0, "-0.1": 2.0, "+0.1": 2.07, "+0.2": 1.35}, "conductivity_over_the_bulk's_if_all_states_had_one_lifetime": 3.2}}, "density_of_states_at_the_chemical_potential_per_eV_and_atom_of_the_conductor": 0.638, "the_bulk's_density_of_states": 0.326, "work_function_eV": 4.48, "excess_energy_eV_per_atom": 1.919, "excess_energy_per_nominal_surface_J_m2": 2.39}, "RPBE": {"lengths_scaled_by": 1.0097, "ballistic_conductance_along": {"[10-10]": {"in_quanta_of_2e2_over_h": 2.0, "per_area_of_the_cross_section_per_fOhm_m2": 0.967, "the_bulk's_per_fOhm_m2": 0.353, "over_the_bulk's": 2.74, "quanta_with_the_chemical_potential_shifted_by_eV": {"-0.2": 2.0, "-0.1": 1.99, "+0.1": 1.93, "+0.2": 1.28}, "conductivity_over_the_bulk's_if_all_states_had_one_lifetime": 3.31}}, "density_of_states_at_the_chemical_potential_per_eV_and_atom_of_the_conductor": 0.548, "the_bulk's_density_of_states": 0.338, "work_function_eV": 4.37, "excess_energy_eV_per_atom": 1.551, "excess_energy_per_nominal_surface_J_m2": 1.89}, "PBEsol+SOC": {"lengths_scaled_by": 0.9975, "ballistic_conductance_along": {"[10-10]": {"in_quanta_of_2e2_over_h": 1.9, "per_area_of_the_cross_section_per_fOhm_m2": 0.945, "the_bulk's_per_fOhm_m2": 0.359, "over_the_bulk's": 2.63, "quanta_with_the_chemical_potential_shifted_by_eV": {"-0.2": 0.903, "-0.1": 1.9, "+0.1": 1.58, "+0.2": 1.15}, "conductivity_over_the_bulk's_if_all_states_had_one_lifetime": 2.76}}, "density_of_states_at_the_chemical_potential_per_eV_and_atom_of_the_conductor": 0.691, "the_bulk's_density_of_states": 0.339}}, "agreement_on_the_conductance_per_area": {"[10-10]": {"range_across_methods_as_percent_of_their_mean": 8, "it_is": "above the bulk's in every method"}}, "inside_the_wire": {"about": "In r²SCAN. The shares of the conductance along [10-10] weigh each state by its projections on the atoms' spheres, which favour d orbitals.", "a_bond_joins_atoms_of_the_ideal_cut_within_A": 3.13, "percent_of_the_bulk's_bonds_lost": 53, "mean_change_in_a_bond's_length_percent": 3.2, "widest_distance_across_between_nuclei_A": 3.5, "percent_of_atoms_that_lost_a_bond": 100, "percent_of_the_conductance_on_those": 100}, "structure_in_r²SCAN": {"repeat_A": [[8.2839, 0.0, 0.0]], "currents'_directions": {"[10-10]": [1.0, 0.0, 0.0]}, "atoms_A": [["Si", 7.046, 3.482, 7.492], ["Si", 1.238, 3.467, 7.492], ["Ta", 4.142, 3.475, 7.022], ["Si", -0.006, 2.228, 5.742], ["Si", 8.29, 4.722, 5.743], ["Ta", 2.311, 3.469, 5.109], ["Ta", 5.973, 3.481, 5.109], ["Si", 4.149, 1.727, 5.23], ["Si", 4.135, 5.223, 5.231]]}, "notes_on_the_results": {"doubts": ["An atom moved by 1.2 Å from the ideal cut, so this has partly rebuilt itself, and may no longer have the named faces or the crystal's packing."]}, "run_times": ["r²SCAN relaxation of a bulk crystal, in VASP, 2 runs (9 atoms): 101 to 241 s each on 16 vCPUs (AMD EPYC).", "r²SCAN bands of a bulk crystal, in VASP (9 atoms): 383 s on 32 vCPUs (Intel Xeon).", "PBEsol relaxation of a bulk crystal, in VASP, 2 runs (9 atoms): 39 to 92 s each on 16 vCPUs (AMD EPYC).", "PBEsol bands of a bulk crystal, in VASP (9 atoms): 187 s on 32 vCPUs (AMD EPYC).", "RPBE relaxation of a bulk crystal, in VASP, 2 runs (9 atoms): 45 to 143 s each on 16 vCPUs (AMD EPYC, Intel Xeon).", "RPBE bands of a bulk crystal, in VASP (9 atoms): 181 s on 32 vCPUs (AMD EPYC).", "PBEsol bands with spin–orbit coupling of a bulk crystal, in VASP (9 atoms): 596 s on 32 vCPUs (AMD EPYC).", "PBEsol relaxation of a wire, in VASP, which ended unfinished, 2 runs (9 atoms): 186 to 294 s each on 32 vCPUs (AMD EPYC).", "PBEsol relaxation of a wire, in VASP, 2 runs (9 atoms): 97 to 146 s each on 32 vCPUs (AMD EPYC).", "r²SCAN relaxation of a wire, in VASP (9 atoms): 306 s on 32 vCPUs (AMD EPYC).", "r²SCAN single point of a wire, in VASP, 4 runs (9 atoms): 78 to 140 s each on 32 vCPUs (AMD EPYC, Intel Xeon).", "r²SCAN bands of a wire, in VASP (9 atoms): 214 s on 32 vCPUs (AMD EPYC).", "r²SCAN single point of a bulk crystal, in VASP (9 atoms): 406 s on 16 vCPUs (AMD EPYC).", "PBEsol bands of a wire, in VASP (9 atoms): 176 s on 32 vCPUs (Intel Xeon).", "PBEsol single point of a bulk crystal, in VASP (9 atoms): 120 s on 16 vCPUs (Intel Xeon).", "RPBE bands of a wire, in VASP (9 atoms): 164 s on 32 vCPUs (AMD EPYC).", "RPBE single point of a bulk crystal, in VASP (9 atoms): 163 s on 16 vCPUs (AMD EPYC).", "PBEsol bands with spin–orbit coupling of a wire, in VASP (9 atoms): 391 s on 32 vCPUs (Intel Xeon)."]}